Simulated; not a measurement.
{"formula": "NaCoHfS3", "space_group": "P2_1/m", "property": "relaxed structure and formation energy", "method": {"name": "r²SCAN", "program": "dft", "known_error": "On compounds other than oxides and halides in our tests, it missed measured formation enthalpies by 0.06 eV per atom and volumes by 1.6% on average. Its competing phases and elements may have used any of our builds. Put on one zero, their energies agreed within 0.13 meV per atom in nine of ten, but about one magnetic run in fifty ended in another state."}, "notes": ["A learned potential took the relaxation's first steps, and DFT finished it. No distortion of lower symmetry was looked for, except any that an order of spins or orbitals brings, so the crystal may be unstable against one.", "The values with spin–orbit coupling rest on a further run, with no atom moved and the spins started along c. All the others leave it out.", "The hull is built from a list of measured and predicted phases of these elements, in the same method. Most of those were relaxed by a learned potential and then loosely by DFT, which in a few left the potential's cell as it was.", "In our tests the cohesive energies of 22 transition metals missed by 0.4 eV per atom on average, and a compound carries its elements' errors in proportion.", "A label such as S1 counts that element's sites, in the structure's order.", "Our list of phases has no other structure of this formula, so none was compared.", "r²SCAN's large moments can open a gap in a chalcogenide or pnictide of Fe, Co or Ni that is really a metal, as FeSe is, though a real gap may also be over twice as wide.", "r²SCAN can choose the wrong magnetic order, or give one to a crystal that really has none.", "r²SCAN puts the magnetic metals Cr, Fe and Co too low in energy beside many of their compounds, so this crystal's energy above the hull may be too high."], "caution": "Some of these results are doubtful; see the notes after them.", "values": {"formation_energy_eV_per_atom": -1.367, "energy_above_hull_meV_per_atom": 30, "cohesive_energy_eV_per_atom": 4.87, "band_gap_eV": 0.19, "gap_is_direct": false, "least_direct_gap_eV": 0.67, "density_g_per_cm3": 5.04, "volume_Å3_per_atom": 19.57, "magnetic_order": "ferromagnetic", "kind_of_order_is_decided_in_this_method": false, "net_moment_μB_per_formula_unit": 2.0, "formation_energy_with_spin_orbit_eV_per_atom": -1.365, "band_gap_with_spin_orbit_eV": 0.19, "dimensions_of_bonding": 3, "is_polar": false, "nearest_neighbours_Å": {"Co–S": 2.31, "Hf–S": 2.52, "Na–S": 2.87}, "neighbours": {"Na": "7 S at 2.87 to 3.24 Å", "Co": "4 S (1 at 2.31 and 3 at 2.32 Å), 2 Co at 2.47 Å and 2 Hf at 2.93 Å [CoS₄ tetrahedron, angles 100 to 116°]", "Hf": "6 S at 2.52 to 2.65 Å and 2 Co at 2.93 Å [HfS₆ octahedron, angles 83 to 98°]", "S1": "1 Co at 2.31 Å, 2 Hf at 2.52 Å and 3 Na (2 at 2.94 and 1 at 3.24 Å)", "S2": "3 Hf (2 at 2.58 and 1 at 2.65 Å) and 2 Na at 2.87 Å", "S3": "3 Co at 2.32 Å, 1 Hf at 2.53 Å and 2 Na at 3.02 Å"}, "shortest_distances_of_other_pairs_Å": {"Na–Co": 3.49, "Na–Na": 3.61, "Hf–Hf": 3.61, "Na–Hf": 3.95}, "lowest_mixture_of_other_formulas": [{"formula": "Na2HfS3", "space_group": "C2/m", "share_of_atoms": 0.5, "formation_energy_eV_per_atom": -1.72, "structure_is_by_analogy": true}, {"formula": "HfS2", "space_group": "P-3m1", "share_of_atoms": 0.25, "formation_energy_eV_per_atom": -1.804, "structure_is_from": "the Materials Project"}, {"formula": "CoS", "space_group": "F-43m", "share_of_atoms": 0.167, "formation_energy_eV_per_atom": -0.51, "structure_is_from": "our own calculations"}, {"formula": "Co", "share_of_atoms": 0.083}], "energy_above_that_mixture_meV_per_atom": 30}, "structure": {"cell": {"a": 7.795, "b": 3.612, "c": 8.766, "beta": 107.93}, "sites": [["Na", "2e", 0.2135, 0.25, 0.2454], ["Co", "2e", 0.0793, 0.25, 0.5902], ["Hf", "2e", 0.6879, 0.25, 0.1712], ["S", "2e", 0.0982, 0.25, 0.8578], ["S", "2e", 0.5562, 0.25, 0.8541], ["S", "2e", 0.769, 0.25, 0.4733]], "relaxed_in": "r²SCAN", "before_relaxation": {"source": "a calculated one from the Alexandria database", "space_group": "P2_1/m", "cell": {"a": 7.884, "b": 3.604, "c": 8.786, "beta": 108.34}, "sites": [["Na", "2e", 0.2081, 0.25, 0.2385], ["Co", "2e", 0.0866, 0.25, 0.5937], ["Hf", "2e", 0.687, 0.25, 0.1693], ["S", "2e", 0.1006, 0.25, 0.8588], ["S", "2e", 0.5552, 0.25, 0.8516], ["S", "2e", 0.7834, 0.25, 0.4747]]}}, "notes_on_the_results": {"notes": ["Through its 7 S, Na shares faces with 2 Na, edges with 2 Na, 3 Co and 4 Hf, and corners with 3 Co and 6 Hf. Through its 4 S, Co shares edges with 3 Na, 2 Co and 2 Hf, and corners with 3 Na, 2 Co (Co–S–Co 102°) and 1 Hf. Through its 6 S, Hf shares edges with 4 Na, 2 Co and 4 Hf, and corners with 6 Na and 1 Co.", "The formation energy is relative to bcc Na, ferromagnetic fcc Co (lower in r²SCAN than its usual form), hcp Hf and orthorhombic S₈.", "The magnetic order is undecided, since the lowest states are too close to rank with confidence.", "The band gap is indirect, from a point near k = (0.14, 0.06, 0.1) to a point near k = (0.01, 0.45, −0.01). Both edges of the gap belong to the minority spin. The least direct gap within one spin lies at Γ. Here k is in the reciprocal axes of the conventional cell."]}, "run_times": {"relaxation_and_ground_state": ["The learned potential PET-OMat, first guess at the structure, which DFT may not use (12 atoms): 11 s on 4 vCPUs (AMD EPYC).", "r²SCAN single point, 7 runs (12 atoms): from 13 s (80 k-points, spin-polarised, light settings) to 24 s (84 k-points, spin-polarised, light settings) on 4 vCPUs (Intel Xeon), summing to 2.4 min.", "r²SCAN single point, 12 runs (spin-polarised): from 9 s (24 atoms, 40 k-points, light settings) to 64 s (48 atoms, 24 k-points, light settings) on 16 vCPUs, summing to 4.0 min.", "r²SCAN relaxation, 4 runs (spin-polarised): from 30 s (12 atoms, 80 k-points, 7 steps) to 2.5 min (48 atoms, 3×3×3 k-mesh, 7 steps) on 16 vCPUs, summing to 4.5 min.", "r²SCAN single point with band energies, 2 runs (12 atoms, 168 k-points, spin-polarised): 20 s (bands at 35 k-points) and 26 s (bands at 167 k-points) on 16 vCPUs (Intel Xeon).", "r²SCAN single point with band energies (12 atoms, 48 k-points, bands at 21 k-points, spin-polarised): 24 s on 4 vCPUs (Intel Xeon).", "r²SCAN+SOC single point with band energies (12 atoms, 48 k-points, bands at 21 k-points): 28 s on 16 vCPUs (Intel Xeon).", "Together these used 2.8 vCPU-hours."]}}